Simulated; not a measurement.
{"formula": "Pt2SbTe", "space_group": "R3m", "property": "one free layer's structure and bands, and the energy to peel it off the crystal", "method": {"name": "r²SCAN+rVV10", "program": "dft", "known_error": "In our tests its exfoliation energies lay within the wide scatter of measurements for three crystals and 35% under the one measurement for a fourth, and of gapless layers only graphene has been compared, whose work function it put 0.3 eV too low."}, "notes": ["The layer is polar, so its work functions are for its lower face and then its upper one, by the heights in its structure.", "The layer's values leave out spin–orbit coupling.", "The layer was relaxed with about 14 Å of vacuum between its images, keeping its symmetry, and wasn't tested for distortions or unstable vibrations. Its cell is converged to about 0.3% by its stress, with any steps made between relaxations in fixed cells.", "The space group and the ground state are the bulk crystal's, as are the sizes of the errors in the later notes, though their warnings about the method hold for the layer too."], "caution": "Some of these results are doubtful; see the notes after them.", "values": {"exfoliation_energy_meV_per_Å2": 52.5, "exfoliation_energy_meV_per_atom": 178, "layer_band_gap_eV": 0.0, "layer_states_at_fermi_level_per_eV_per_atom": 0.44, "layer_work_function_eV": [4.41, 4.59], "layer_step_in_vacuum_level_eV": 0.18, "layer_magnetic_order": "none", "layer_thickness_between_outermost_nuclei_Å": 3.88, "layer_strain_when_freed_percent": 0.6, "layer_spacing_in_the_crystal_Å": 6.62, "shortest_contact_between_layers_Å": 3.5}, "structure": {"free_layer": {"layer_group_in_its_standard_setting": "p3m1", "cell": {"a": 3.982, "b": 3.982, "gamma": 120.0}, "columns": ["element", "x", "y", "height_Å"], "atoms": [["Pt", 0.6667, 0.3333, -0.784], ["Pt", 0.3333, 0.6667, 0.707], ["Sb", 0.0, 0.0, -1.94], ["Te", 0.0, 0.0, 1.94]], "relaxed_in": "r²SCAN+rVV10"}, "bulk_crystal": {"cell": {"a": 3.958, "c": 19.856}, "sites": [["Pt", "3a", 0, 0, 0], ["Pt", "3a", 0, 0, 0.2588], ["Sb", "3a", 0, 0, 0.5308], ["Te", "3a", 0, 0, 0.7305]], "relaxed_in": "r²SCAN+rVV10", "starting_structure": "a calculated one from the Alexandria database"}}, "ground_state": {"method": "r²SCAN+rVV10", "program": "dft", "energy_above_hull_meV_per_atom": 78, "magnetic_order": "none"}, "notes_on_the_results": {"notes": ["The shortest contact between the crystal's layers is Sb–Te, which may be partly a chemical bond, unlike those in the van der Waals crystals of our tests.", "The longer bonds between the layers would make the crystal count as three-dimensional if all were about 0.1 Å shorter, so calling it layered says little about how firmly the layers hold."]}, "run_times": {"this_property": ["r²SCAN+rVV10 single point, 9 runs (4 atoms): from 7 s (196 k-points, cell with vacuum) to 51 s (1,960 k-points) on 4 vCPUs (Intel Xeon), summing to 4.1 min.", "r²SCAN+rVV10 single point (4 atoms, 1,960 k-points): 22 s on 16 vCPUs (Intel Xeon).", "r²SCAN+rVV10 relaxation in a fixed cell, 3 runs (4 atoms, 196 k-points, cell with vacuum, 5 steps): 11 to 15 s each on 4 vCPUs (Intel Xeon), summing to 38 s.", "r²SCAN+rVV10 single point with band energies (4 atoms, 196 k-points, bands at 115 k-points, cell with vacuum): 14 s on 4 vCPUs (Intel Xeon).", "Together these used 26 vCPU-minutes."]}}